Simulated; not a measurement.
{"formula": "Nb4FeCo", "space_group": "I422", "property": "altermagnetism and spin splitting", "method": {"name": "r²SCAN", "program": "dft", "known_error": "Its classing of a given order agreed with a second analysis for all 137 antiferromagnets in our tests, so it is as sure as the calculated order and structure."}, "notes": ["In the calculated order, spins are parallel out to 2.46 Å, and opposed in all of the Co–Fe pairs at 4.38 Å and in none of the Co–Co pairs at 4.92 Å. The real crystal's pattern can be another.", "The remaining notes are on the crystal's structure and ground state.", "r²SCAN puts the magnetic metals Cr, Fe and Co too low in energy beside many of their compounds, so one that has been made can seem unstable, most of all where that element is among its competing phases.", "r²SCAN can give a metal moments that are too large, or that the real one lacks, and can choose the wrong order."], "structure": {"cell": {"a": 6.199, "c": 4.915}, "sites": [["Nb", "8j", 0.3401, 0.8401, 0.25], ["Fe", "2a", 0, 0, 0], ["Co", "2b", 0, 0, 0.5]], "relaxed_in": "r²SCAN", "starting_structure": "a calculated one from the Alexandria database"}, "values": {"is_altermagnet": false, "largest_spin_moment_within_a_sphere_μB": 1.96}, "ground_state": {"method": "r²SCAN", "program": "dft", "energy_above_hull_meV_per_atom": 73, "magnetic_order": "antiferromagnetic"}, "notes_on_the_results": {"notes": ["It isn't an altermagnet, since a translation takes one spin's atoms to the other's, which makes the two spins' bands the same at every k-point. None of the orders that were searched is one."]}}